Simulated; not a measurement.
{"material": "amorphous SiO₂/largely crystalline HfO₂ with an oxide layer of 75% Ca and 25% Zr", "family": "dipole layers between amorphous silica and largely crystalline hafnia", "design": {"dopant": "Ca", "codopant": "Zr", "share": 25}, "added_cations_1e14_per_cm2": {"Ca": 5.44, "Zr": 1.81}, "method": "Learned potentials made this structure. NEP89 quenched the two films, and PET-MAD relaxed them, and then, with every mass set to 25 u, melted the middle of the stack at 5000 K, held it at 3200 K for 4.5 ps, cooled it to 1400 K in 9 ps and then to 100 K, and relaxed it. r²SCAN at 500 eV (PAW, Γ point, dipole correction) then relaxed it for up to 12 steps, towards 0.12 eV/Å. Atoms tagged 0 stayed where the potentials put them, and those tagged 2 moved as one body. The undoped stacks' and crystalline oxides' values were calculated beforehand in the DFT code, with the same PAW files. A threshold shift is the vacuum step of a blank, which is the same stack with a layer of HfO₂, less this stack's.", "check_against_measurements": "This method missed its check: for six elements, differences between mean shifts were 0.32 V off, where 0.25 was allowed and predicting no change gives 0.44. That supports a large change's direction, and not its size. The other quantities are unchecked. No measured shift was compared for Ca. No measured shift was compared for Zr.", "limits": "There is no silicon channel, gate metal or fixed charge, and the layer was put at the interface by hand. The potentials have no explicit long-range electrostatics. PET-MAD's energies favour large dipoles more than r²SCAN's do, so it probably exaggerates differences between layers. The slab's free faces can set its gap. The melt's height is fixed by an assumed volume for each oxide, which the added thickness mostly repeats.", "note": "This is one small glass. Its step scatters from glass to glass by 0.6 to 1.2 V, depending on the layer, so only the mean of many is a prediction. A state's shares are as the DFT code divides it among the atoms, and another division would give other shares.", "zero_of_the_shifts": "The blank only adds HfO₂ to HfO₂, which should shift nothing, yet its vacuum step lies 0.26 ± 0.05 V from that of the stack with no layer, for an unknown cause. So the zero of these shifts is unsure by about that much, and those from the blank were mostly more negative than the measured ones.", "threshold_shift_of_all_cells_V": {"mean": -0.646, "standard_error": 0.07, "cells": 127, "mean_from_the_stack_with_no_layer": -0.382}, "r2SCAN": {"vacuum_step_hafnia_less_silica_eV": -1.138, "slab_gap_eV": 3.869, "highest_filled_state_shares": {"O": 0.94, "Si": 0.03, "Hf": 0.0, "Ca": 0.01, "Zr": 0.02}, "lowest_empty_state_shares": {"O": 0.4, "Si": 0.0, "Hf": 0.59, "Ca": 0.0, "Zr": 0.01}, "threshold_shift_V": -0.806, "largest_force_left_eV_per_angstrom": 0.832, "dopants": {"Ca": {"effective_coordination_number": 4.59, "oxygen_bond_angstrom": 2.355, "share_of_its_oxygens_on_Si": 0.64, "share_of_its_oxygens_on_Hf": 0.45}, "Zr": {"effective_coordination_number": 4.92, "oxygen_bond_angstrom": 2.082, "share_of_its_oxygens_on_Si": 0.36, "share_of_its_oxygens_on_Hf": 0.55}}, "Si_O_Si_bridges": 41, "oxygens_on_one_Si": 14, "O_O_bonds": 0}, "structure_from_the_learned_potentials": {"cell_angstrom": [10.5, 10.5, 29.0], "elements": "O O O O O Si Si O Si Si Si Si O O O O O O Si O O O Si O Si Si O Si Si O O O O O O Si O O O O Si O O O O Si Si Si O O O Si Si Si O O O O O O O Si O O O Si O O Si Si O O Hf Hf O Hf Hf O Hf O O O O O Hf O O O O Hf O O Hf Hf Hf Hf Hf O Hf O O Hf Hf O O O O O O O O Hf O O Hf O Hf O O O O O Hf O O Hf O O O O O Hf O O O O Hf O Hf O O O Hf O Ca O O Ca Ca O Ca Zr Ca O Zr O O O O O O Ca", "tags": "111000101010110100111100010011000101110011101011010100111101110001110000212121122211121111122121111122212111222222222221211111122122211121121222111111111111111111", "positions_angstrom": [[7.338, 0.739, 9.902], [1.063, 7.992, 9.562], [9.908, 6.479, 16.921], [3.056, 2.138, 5.417], [9.836, 2.84, 7.709], [6.588, 8.017, 8.666], [0.172, 9.928, 14.98], [6.633, 6.939, 7.462], [2.65, 8.239, 9.419], [5.746, 5.693, 6.974], [3.435, 6.048, 14.674], [9.728, 3.36, 6.155], [9.281, 9.79, 10.82], [1.11, 1.956, 14.241], [7.892, 8.933, 8.512], [1.827, 2.725, 11.861], [4.562, 0.267, 6.584], [6.863, 2.815, 7.65], [6.066, 6.555, 11.504], [10.194, 3.964, 10.929], [7.44, 2.732, 11.782], [6.507, 7.341, 10.132], [1.737, 2.535, 6.25], [1.404, 1.349, 7.326], [3.181, 6.99, 6.83], [0.571, 6.48, 10.032], [0.522, 5.616, 8.659], [4.098, 9.515, 7.451], [9.435, 0.11, 12.333], [5.359, 0.967, 11.716], [2.936, 9.624, 8.602], [5.341, 8.984, 8.34], [10.031, 4.957, 6.28], [9.924, 1.597, 12.031], [1.696, 6.51, 6.428], [0.373, 2.58, 11.134], [3.304, 8.04, 10.905], [4.954, 10.181, 13.977], [3.284, 7.019, 8.464], [5.412, 4.876, 8.335], [2.213, 1.801, 13.112], [0.62, 1.726, 9.764], [7.233, 5.558, 11.917], [1.871, 3.975, 7.019], [3.765, 2.117, 13.708], [6.883, 3.196, 6.055], [6.328, 7.29, 14.314], [3.144, 6.54, 11.588], [3.531, 8.483, 6.328], [4.616, 5.875, 11.332], [0.426, 2.668, 5.294], [4.341, 0.662, 12.919], [5.512, 3.273, 8.45], [0.095, 1.511, 8.282], [9.656, 6.594, 10.741], [1.676, 9.936, 15.649], [5.07, 6.356, 14.696], [0.137, 9.985, 13.316], [6.562, 4.777, 5.925], [6.176, 7.698, 12.719], [8.086, 10.281, 13.104], [8.508, 10.212, 9.382], [9.449, 0.382, 8.184], [4.343, 6.039, 6.25], [8.344, 2.953, 5.447], [6.525, 1.775, 10.921], [5.665, 2.802, 9.945], [2.775, 0.355, 12.516], [0.892, 5.282, 7.12], [4.426, 1.811, 6.208], [4.299, 2.592, 7.631], [5.72, 2.302, 5.36], [7.423, 1.752, 23.275], [0.31, 2.939, 19.555], [2.17, 0.609, 23.695], [0.498, 8.182, 19.608], [3.922, 1.759, 23.275], [5.748, 6.903, 19.805], [9.217, 0.158, 18.332], [2.167, 5.863, 23.703], [0.42, 3.012, 21.696], [9.17, 8.302, 23.644], [2.146, 3.817, 19.958], [9.24, 6.887, 19.592], [3.963, 2.976, 19.575], [5.675, 0.609, 23.698], [1.945, 6.905, 19.247], [4.109, 6.484, 17.968], [3.391, 1.188, 18.91], [7.406, 2.641, 19.572], [9.164, 1.644, 19.794], [0.417, 5.538, 21.888], [3.918, 7.013, 23.273], [2.093, 0.261, 17.562], [9.17, 9.67, 22.166], [5.71, 5.411, 18.385], [7.456, 8.018, 19.509], [5.629, 4.242, 20.065], [8.439, 7.637, 16.217], [7.338, 6.554, 17.779], [9.168, 5.861, 23.706], [0.419, 1.755, 23.276], [5.671, 9.674, 22.17], [7.326, 1.051, 18.126], [5.67, 5.865, 23.702], [2.178, 9.329, 20.092], [5.78, 9.398, 19.828], [9.232, 4.173, 20.051], [7.422, 0.287, 21.878], [5.669, 3.051, 23.65], [9.171, 3.047, 23.658], [2.169, 9.676, 22.166], [2.167, 8.304, 23.638], [0.419, 8.264, 21.686], [7.42, 7.01, 23.275], [0.419, 0.291, 21.88], [9.17, 4.42, 22.183], [7.429, 3.01, 21.697], [5.666, 8.305, 23.644], [2.377, 1.994, 16.54], [3.921, 8.265, 21.686], [0.192, 4.044, 17.843], [9.067, 5.307, 18.275], [0.426, 9.433, 18.047], [9.792, 0.574, 15.886], [5.304, 0.336, 18.436], [7.764, 6.523, 14.526], [7.425, 8.259, 21.688], [3.919, 5.537, 21.89], [8.038, 9.014, 17.73], [3.923, 0.291, 21.882], [5.67, 4.425, 22.18], [2.172, 3.05, 23.65], [9.362, 3.539, 15.271], [7.44, 4.042, 18.127], [6.099, 2.781, 14.994], [0.418, 7.012, 23.272], [9.766, 8.604, 15.194], [3.792, 7.913, 19.427], [9.169, 0.604, 23.696], [9.103, 9.466, 20.025], [7.422, 5.537, 21.889], [2.167, 4.423, 22.179], [3.922, 3.012, 21.693], [8.334, 4.549, 10.28], [4.915, 0.817, 16.533], [2.696, 7.091, 15.626], [2.014, 5.732, 17.264], [6.859, 0.44, 14.946], [5.623, 1.733, 19.869], [8.723, 7.713, 12.36], [0.236, 2.483, 15.96], [3.922, 8.988, 15.571], [0.455, 1.446, 18.131], [4.332, 2.752, 15.784], [1.846, 5.891, 10.893], [6.499, 8.488, 15.397], [3.762, 9.315, 17.911], [4.514, 3.731, 17.748], [2.93, 6.422, 13.171], [3.248, 4.547, 15.255], [7.665, 3.939, 13.75]]}, "structure_after_r2SCAN": {"cell_angstrom": [10.5, 10.5, 29.0], "elements": "O O O O O Si Si O Si Si Si Si O O O O O O Si O O O Si O Si Si O Si Si O O O O O O Si O O O O Si O O O O Si Si Si O O O Si Si Si O O O O O O O Si O O O Si O O Si Si O O Hf Hf O Hf Hf O Hf O O O O O Hf O O O O Hf O O Hf Hf Hf Hf Hf O Hf O O Hf Hf O O O O O O O O Hf O O Hf O Hf O O O O O Hf O O Hf O O O O O Hf O O O O Hf O Hf O O O Hf O Ca O O Ca Ca O Ca Zr Ca O Zr O O O O O O Ca", "tags": "111000101010110100111100010011000101110011101011010100111101110001110000212121122211121111122121111122212111222222222221211111122122211121121222111111111111111111", "positions_angstrom": [[7.321, 0.689, 9.78], [1.123, 8.033, 9.571], [10.057, 5.882, 16.556], [3.056, 2.138, 5.417], [9.836, 2.84, 7.709], [6.588, 8.017, 8.666], [0.24, 9.388, 14.695], [6.633, 6.939, 7.462], [2.717, 8.246, 9.437], [5.746, 5.693, 6.974], [3.589, 5.508, 14.467], [9.728, 3.36, 6.155], [9.375, 9.738, 10.64], [1.162, 1.577, 14.068], [7.892, 8.933, 8.512], [1.703, 2.668, 11.821], [4.562, 0.267, 6.584], [6.863, 2.815, 7.65], [6.139, 6.182, 11.228], [9.801, 3.784, 11.322], [7.057, 1.982, 12.151], [6.571, 7.252, 10.066], [1.737, 2.535, 6.25], [1.404, 1.349, 7.326], [3.181, 6.99, 6.83], [0.657, 6.54, 10.01], [0.522, 5.616, 8.659], [4.098, 9.515, 7.451], [9.472, -0.174, 12.191], [5.031, 0.54, 11.137], [2.936, 9.624, 8.602], [5.341, 8.984, 8.34], [10.031, 4.957, 6.28], [9.862, 1.373, 12.097], [1.696, 6.51, 6.428], [0.187, 2.491, 11.241], [3.376, 7.94, 10.901], [4.881, 9.756, 13.471], [3.284, 7.019, 8.464], [5.412, 4.876, 8.335], [2.192, 1.556, 12.871], [0.47, 1.836, 9.783], [7.229, 5.05, 11.393], [1.871, 3.975, 7.019], [3.793, 1.708, 13.366], [6.883, 3.196, 6.055], [6.402, 6.649, 14.119], [3.252, 6.37, 11.441], [3.531, 8.483, 6.328], [4.629, 5.66, 10.975], [0.426, 2.668, 5.294], [4.194, 0.249, 12.47], [5.512, 3.273, 8.45], [0.095, 1.511, 8.282], [9.753, 6.586, 10.726], [1.756, 9.36, 15.313], [5.245, 5.591, 14.467], [0.201, 9.603, 13.046], [6.562, 4.777, 5.925], [6.244, 7.142, 12.572], [8.174, 9.759, 12.921], [8.508, 10.195, 9.326], [9.449, 0.382, 8.184], [4.343, 6.039, 6.25], [8.344, 2.953, 5.447], [6.335, 1.498, 10.83], [5.706, 2.762, 9.938], [2.584, 0.127, 12.123], [0.892, 5.282, 7.12], [4.426, 1.811, 6.208], [4.299, 2.592, 7.631], [5.72, 2.302, 5.36], [7.561, 1.029, 22.911], [0.443, 2.27, 19.243], [2.308, -0.115, 23.331], [0.63, 7.478, 19.238], [4.06, 1.036, 22.911], [5.953, 6.17, 19.482], [9.334, -0.506, 18.002], [2.305, 5.139, 23.339], [0.558, 2.289, 21.332], [9.308, 7.579, 23.28], [2.286, 3.125, 19.641], [9.386, 6.168, 19.165], [4.091, 2.278, 19.226], [5.813, -0.115, 23.334], [2.098, 6.233, 18.922], [4.27, 5.819, 17.681], [3.54, 0.488, 18.579], [7.519, 1.951, 19.208], [9.276, 0.966, 19.458], [0.555, 4.814, 21.524], [4.056, 6.289, 22.908], [2.217, -0.414, 17.262], [9.308, 8.947, 21.802], [5.864, 4.734, 18.045], [7.624, 7.292, 19.163], [5.768, 3.519, 19.706], [8.585, 7.029, 15.925], [7.48, 5.858, 17.37], [9.306, 5.137, 23.341], [0.557, 1.032, 22.912], [5.809, 8.95, 21.806], [7.45, 0.373, 17.767], [5.808, 5.141, 23.338], [2.304, 8.661, 19.715], [5.869, 8.678, 19.45], [9.362, 3.5, 19.656], [7.56, -0.436, 21.513], [5.807, 2.327, 23.286], [9.309, 2.324, 23.294], [2.307, 8.953, 21.802], [2.305, 7.58, 23.274], [0.557, 7.54, 21.321], [7.558, 6.286, 22.911], [0.557, -0.433, 21.516], [9.308, 3.696, 21.819], [7.567, 2.287, 21.332], [5.804, 7.581, 23.28], [2.47, 1.362, 16.302], [4.059, 7.541, 21.322], [0.433, 3.399, 17.538], [9.215, 4.566, 17.795], [0.539, 8.753, 17.689], [9.879, -0.016, 15.644], [5.437, -0.358, 18.051], [7.88, 5.944, 14.249], [7.563, 7.536, 21.324], [4.057, 4.813, 21.525], [8.158, 8.348, 17.418], [4.061, -0.433, 21.518], [5.808, 3.701, 21.816], [2.31, 2.326, 23.286], [9.378, 3.067, 15.358], [7.555, 3.346, 17.771], [6.138, 2.338, 14.856], [0.556, 6.288, 22.908], [9.844, 8.021, 14.761], [3.957, 7.262, 19.071], [9.307, -0.12, 23.332], [9.244, 8.759, 19.679], [7.56, 4.813, 21.524], [2.305, 3.7, 21.815], [4.06, 2.289, 21.329], [8.706, 4.76, 9.798], [4.983, 0.175, 16.16], [2.942, 6.558, 15.461], [2.203, 5.071, 16.975], [6.788, 0.096, 14.503], [5.749, 1.027, 19.494], [8.833, 7.526, 12.499], [0.313, 1.923, 15.813], [4.033, 8.526, 15.155], [0.588, 0.77, 17.856], [4.356, 2.204, 15.503], [1.877, 5.82, 10.808], [6.518, 7.89, 15.138], [3.895, 8.645, 17.538], [4.568, 3.119, 17.427], [3.143, 6.089, 13.011], [3.244, 4.005, 14.964], [7.888, 3.482, 13.507]]}, "run_times": ["melt and quench of 2 cells with the learned potential PET-MAD, 64 runs (162 atoms): 1,955 to 5,903 s each on 4 vCPUs (AMD EPYC, Intel Xeon).", "r²SCAN relaxation, 127 runs (162 atoms): 81 to 926 s each on 16 vCPUs (AMD EPYC, Intel Xeon).", "HSE06 single point, 4 runs (162 atoms): 489 to 983 s each on 16 vCPUs (AMD EPYC, Intel Xeon)."]}